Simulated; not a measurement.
{"formula": "TiO2", "space_group": "P4_2/mnm", "property": "point defect", "of": {"defect": "interstitial H"}, "method": {"name": "HSE06 supercell at one k-point, with the atoms relaxed from where r²SCAN left them after a search in PBEsol, and corrected for its size, with r²SCAN's changes of energy in a larger supercell of 192 atoms", "program": "VASP 6.6.1, with our DFT code for the band gap and the permittivities, and pydefect 0.10.1 for the correction", "known_error": "This sort of defect wasn't checked systematically, but donors' levels deeper than 0.1 eV were 0.3 eV from measured ones on average, and anion vacancies' 0.5 eV; those tests had no larger supercell and no relaxation in the hybrid."}, "notes": ["Charges from +1 to −1 were calculated, in a supercell of 78 atoms whose images lie 9.7 Å apart. There, at one mean-value k-point, away from Γ, VASP relaxed eleven defect structures with PBEsol, and then, with r²SCAN, the best at each charge that the defect held. A relaxation stops, often at its first step in the second functional, once it is predicted to gain under 4 meV more in the first or 8 meV in the second, and that gain is counted. One that runs out of steps may have up to 50 meV left. The size correction (after Kumagai and Oba) uses a static permittivity of over 200.", "Only the nearest neighbours are listed, so longer bonds may be left out.", "In such a compound of Ti, HSE06's gap may be too wide as well as too narrow, and the levels' depths err with it.", "The remaining notes are on the crystal's structure and ground state.", "A real form can lie above another if it is made at high pressure or temperature. DFT can also misrank two forms, as r²SCAN puts rutile above anatase, and hcp Co above bcc.", "The gap in r²SCAN is typically 20 to 30% too narrow, by our tests."], "values": {"host_band_gap_eV": 3.4, "stable_charges": [1, 0], "further_charges_may_be_stable": true, "transition_levels": [{"charges": "+1/0", "above_valence_band_eV": 3.13, "below_conduction_band_eV": 0.27}], "capture_of_a_carrier": {"charge_before": 0, "captures": "hole", "zero_phonon_line_eV": 3.13, "relaxation_energy_eV": 0.78, "mean_phonon_energy_meV": 82, "huang_rhys_factor": 9.5, "classical_barrier_to_nonradiative_capture_eV": 1.78, "emission_peak_if_radiative_eV": 2.35, "emission_width_at_300_K_eV": 0.62}}, "structure": {"cell": {"a": 4.597, "c": 2.954}, "sites": [["Ti", "2a", 0, 0, 0], ["O", "4f", 0.3046, 0.3046, 0]], "relaxed_in": "r²SCAN", "starting_structure": "a measured one from the Crystallography Open Database"}, "ground_state": {"method": "r²SCAN", "program": "our DFT code", "energy_above_hull_meV_per_atom": 14, "magnetic_order": "none"}, "notes_on_the_results": {"notes": ["VASP then relaxed the perfect cell and three of the defect's structures in HSE06, on the same lattice. The perfect cell's atoms moved by up to 0.01 Å, which gained 0.03 eV, and the defect's structures were given the same moves beforehand. The valence-band top is the perfect cell's highest level, moved by r²SCAN's step from its k-point to the true top. The gap of 3.40 eV is HSE06's by our DFT code on r²SCAN's structure, plus the 0.02 eV by which relaxing widened it at the cell's k-point.", "With r²SCAN, VASP also relaxed the states that are stable or nearly so in a larger supercell, of 192 atoms whose images lie 13.0 Å apart, and corrected them likewise. That changed their energies by −0.01 eV at +1 and −0.01 eV at 0. HSE06 wasn't run in that cell, and its energies at those charges are given the same changes.", "As the Fermi level rises through the gap, the defect's charge goes from +1 to 0. (+1/0) lies 3.13 eV above the valence-band top and 0.27 eV below the conduction-band bottom. No negative state was found to be stable in the gap (but no starting structure put a second electron into the first one's distortion).", "Counting from the valence-band top, the study from r²SCAN's energies, in HSE06's gap of 3.38 eV on r²SCAN's structure, has (+1/0) at 3.22 eV. That study's energy at a charge of 0 isn't plain r²SCAN's, whose self-interaction tends to spread a carrier. The trapped electron's energy is taken from its orbital, as calculated in the same structure without that carrier.", "At a charge of +1, it has 1 O at 0.98 Å. At a charge of 0, with one unpaired electron and 73% of the atoms' spin on one Ti, it has 1 O at 0.98 Å.", "The defect's own relaxation in HSE06 gained 0.03 eV at +1, 0.08 eV at 0 and 0.02 eV at −1.", "From H₂ gas at 1000 K and 1 bar, whatever else that would form, H⁺ costs −2.17 eV with the Fermi level at the valence-band top.", "At a charge of 0 the defect can capture a hole from the valence-band top, which frees 3.13 eV. The atoms then move, by 1.6 amu^½ Å in mass-weighted distance, and give 0.78 eV to phonons, so the emission peaks at 2.35 eV. Of that relaxation, 0.16 eV is the correction for the cell's size, mostly for the ions' polarisation beyond it. The motion and its forces are only those within the cell. By the forces that set off that motion, the phonons' mean energy is 82 meV, and so the Huang–Rhys factor is 9.5. That makes the band 0.59 eV wide at half its height in the cold, and 0.62 eV at 300 K. The two states' parabolas cross 1.8 eV up, which is the classical barrier to capture without light. Any error in HSE06's gap passes into these energies. Stiff modes rule the phonons' mean energy, so the Huang–Rhys factor is a lower bound. In our one test, HSE06 put the emission of C in GaN 0.6 eV too low.", "The remaining notes are on the crystal's structure and ground state.", "The crystal lies 14 meV per atom above another structure of this formula, a measured one (COD 7206075) in space group I4_1/amd."]}, "run_times": {"this_property": ["Our DFT code, r²SCAN single point (6 atoms, 144 k-points): 5 s on 4 vCPUs (AMD EPYC).", "Our DFT code, HSE06 single point with band energies (6 atoms, 200 k-points, bands at 3 k-points): 17 s on 16 vCPUs (AMD EPYC).", "Our DFT code, r²SCAN single point with band energies (6 atoms, 490 k-points, bands at 4 k-points): 9 s on 4 vCPUs (Intel Xeon).", "Our DFT code, r²SCAN DFPT Γ-point phonons, permittivity and Born charges with their ground state (6 atoms, 216 k-points, 216-point k-mesh for the density and further k-points of its own for the field's response): 23 s on 4 vCPUs (AMD EPYC).", "Our DFT code, r²SCAN DFPT Γ-point phonons with their ground state (6 atoms, 882 k-points): 14 s on 16 vCPUs (AMD EPYC).", "pydefect, finite-size charge corrections, 24 runs: 2 to 4 s each on 4 vCPUs, summing to 60 s.", "Its runs, timed or not, include those on the perfect crystal, and the semilocal search for the defect's structures."]}}